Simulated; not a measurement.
{"series": "Zn(C2H5)(hfac)* → Zn(C2H5)* + hfac* (hfac is hexafluoroacetylacetonate, C5HO2F6), on the clean faces of conductors", "what_changes": "the face", "about": "These values are gathered from the members' own records, and the series may have further members that aren't given here. A pair of members is compared in the methods that have both. The methods disagree on it if two put it in opposite orders, each by more than any stated margin, and it's otherwise too close to tell if one is within that margin. Signs are counted likewise. A percentage is null where the mean size is within the margin. Agreement between methods doesn't show that they're right.", "quantities": [{"quantity": "the reaction's energy, in eV", "methods_and_checks": ["Plane-wave PAW DFT. rev-vdW-DF2 made the structures and vibrations, from starts that learned potentials proposed, and r²SCAN+rVV10, optB88-vdW and RPBE are single points on those structures. optB88-vdW is close kin to rev-vdW-DF2, so their agreement shows little, and RPBE has no dispersion, so it binds large fragments too weakly. A star marks what is adsorbed. Each fragment is alone in its cell on a clean face, where a film that grows is crowded and rough. Energies are electronic, with no zero-point energy unless they say so. Against 9 binding energies of H, O and small molecules on Ru, Rh and Ir, derived from measurements, the mean absolute error was 0.33 eV (29% of the mean size) in rev-vdW-DF2, 0.49 (43%) in r²SCAN+rVV10, 0.33 (29%) in optB88-vdW and 0.29 (25%) in RPBE. In rev-vdW-DF2, all of them were too strong. RPBE's error is mostly that of NH₃ and two alkanes, which it binds too weakly or not at all. In rev-vdW-DF2, 7 differences between them of over 0.2 eV (0.61 on average) were 25% off, and 100% had the right sign. So rev-vdW-DF2 missed our pass mark (0.2 eV and 25%, with differences under 50% off and 85% right in sign). Trends between faces are barely tested. No measured case had a halogen, a precursor or a large ligand, or was on Mo or a compound. In all 26 whole reactions that were checked against tabulated enthalpies (of metal halides, carbonyls and RuO₄), all four methods put the way from the gaseous precursor to the film too far uphill, by a mean 1.6 to 1.9 eV a molecule (47% to 57% of the mean size). Their spread doesn't show this error, and how it's shared among the steps is unknown."], "members": [{"member": "Cu(111)", "rev-vdW-DF2": 0.28, "r²SCAN+rVV10": 0.2, "optB88-vdW": 0.35, "RPBE": 0.21}, {"member": "Ir(111)", "rev-vdW-DF2": 0.24, "r²SCAN+rVV10": 0.42, "optB88-vdW": 0.28, "RPBE": 0.02}, {"member": "Rh(111)", "rev-vdW-DF2": 0.1, "r²SCAN+rVV10": 0.26, "optB88-vdW": 0.14, "RPBE": -0.22}, {"member": "Ru(0001)", "rev-vdW-DF2": -0.07, "r²SCAN+rVV10": 0.08, "optB88-vdW": 0.0, "RPBE": -0.39}], "agreement": {"margin": 0.05, "all methods but RPBE": {"on_each_member's_sign": {"agree": 3, "disagree": 1}, "on_each_pair's_order": {"agree": 4, "disagree": 2}}, "all methods": {"on_each_member's_sign": {"agree": 1, "disagree": 2, "too_close_to_tell": 1}, "on_each_pair's_order": {"agree": 4, "disagree": 2}}, "r²SCAN+rVV10 against rev-vdW-DF2": {"on_each_member's_sign": {"agree": 3, "disagree": 1}, "on_each_pair's_order": {"agree": 4, "disagree": 1, "too_close_to_tell": 1}, "mean_difference": 0.103, "mean_absolute_difference_as_percent_of_the_mean_size": 82.6, "mean_absolute_difference_in_changes_between_members_as_percent_of_their_mean_size": 66.4}, "optB88-vdW against rev-vdW-DF2": {"on_each_member's_sign": {"agree": 3, "disagree": 0, "too_close_to_tell": 1}, "on_each_pair's_order": {"agree": 5, "disagree": 0, "too_close_to_tell": 1}, "mean_difference": 0.055, "mean_absolute_difference_as_percent_of_the_mean_size": 31.9, "mean_absolute_difference_in_changes_between_members_as_percent_of_their_mean_size": 10.1}, "RPBE against rev-vdW-DF2": {"on_each_member's_sign": {"agree": 2, "disagree": 1, "too_close_to_tell": 1}, "on_each_pair's_order": {"agree": 5, "disagree": 0, "too_close_to_tell": 1}, "mean_difference": -0.233, "mean_absolute_difference_as_percent_of_the_mean_size": 134.8, "mean_absolute_difference_in_changes_between_members_as_percent_of_their_mean_size": 71.4}}}, {"quantity": "the barrier, as the rise from the reactants to the highest of them, the top and the products, in eV", "methods_and_checks": ["Plane-wave PAW DFT. rev-vdW-DF2 made the structures and vibrations, from starts that learned potentials proposed, and r²SCAN+rVV10, optB88-vdW and RPBE are single points on those structures. optB88-vdW is close kin to rev-vdW-DF2, so their agreement shows little, and RPBE has no dispersion, so it binds large fragments too weakly. A star marks what is adsorbed. Each fragment is alone in its cell on a clean face, where a film that grows is crowded and rough. Energies are electronic, with no zero-point energy unless they say so. Against 15 barriers of small molecules on Ru, Rh, Ir and NiAl, derived from measurements (three are those of functionals that match molecular beams, one of them RPBE), the mean absolute error was 0.41 eV (46% of the mean size) in rev-vdW-DF2, 0.50 (55%) in r²SCAN+rVV10, 0.35 (39%) in optB88-vdW and 0.16 (18%) in RPBE. On average rev-vdW-DF2 put the 7 from the gas 0.56 eV (77%) too low, the 5 splittings on the surface 0.29 eV (31%) too low and the 3 recombinations 0.28 eV (22%) too high. In rev-vdW-DF2, 29 differences between them of over 0.2 eV (0.87 on average) were 58% off, and 86% had the right sign. So rev-vdW-DF2 missed our pass mark (0.2 eV and 25%, with differences under 50% off and 85% right in sign). RPBE met it. Trends between faces are barely tested. No measured case had a halogen, a precursor or a large ligand, or was on Mo or a silicide. In all 26 whole reactions that were checked against tabulated enthalpies (of metal halides, carbonyls and RuO₄), all four methods put the way from the gaseous precursor to the film too far uphill, by a mean 1.6 to 1.9 eV a molecule (47% to 57% of the mean size). Their spread doesn't show this error, and how it's shared among the steps is unknown."], "members": [{"member": "Cu(111)", "rev-vdW-DF2": 0.28, "r²SCAN+rVV10": 0.25, "optB88-vdW": 0.35, "RPBE": 0.22}, {"member": "Ir(111)", "rev-vdW-DF2": 0.37, "r²SCAN+rVV10": 0.55, "optB88-vdW": 0.36, "RPBE": 0.24}, {"member": "Rh(111)", "rev-vdW-DF2": 0.18, "r²SCAN+rVV10": 0.34, "optB88-vdW": 0.19, "RPBE": 0.01}, {"member": "Ru(0001)", "note": "On a rigid slab the saddle has no imaginary mode, so its lowest one is left out of the rates.", "rev-vdW-DF2": 0.1, "r²SCAN+rVV10": 0.27, "optB88-vdW": 0.11, "RPBE": 0.0}], "agreement": {"margin": 0.05, "all methods but RPBE": {"on_each_member's_sign": {"agree": 4, "disagree": 0}, "on_each_pair's_order": {"agree": 3, "disagree": 1, "too_close_to_tell": 2}}, "all methods": {"on_each_member's_sign": {"agree": 2, "disagree": 0, "too_close_to_tell": 2}, "on_each_pair's_order": {"agree": 2, "disagree": 1, "too_close_to_tell": 3}}, "r²SCAN+rVV10 against rev-vdW-DF2": {"on_each_member's_sign": {"agree": 4, "disagree": 0}, "on_each_pair's_order": {"agree": 4, "disagree": 1, "too_close_to_tell": 1}, "mean_difference": 0.12, "mean_absolute_difference_as_percent_of_the_mean_size": 58.1, "mean_absolute_difference_in_changes_between_members_as_percent_of_their_mean_size": 70.3}, "optB88-vdW against rev-vdW-DF2": {"on_each_member's_sign": {"agree": 4, "disagree": 0}, "on_each_pair's_order": {"agree": 5, "disagree": 0, "too_close_to_tell": 1}, "mean_difference": 0.02, "mean_absolute_difference_as_percent_of_the_mean_size": 10.8, "mean_absolute_difference_in_changes_between_members_as_percent_of_their_mean_size": 26.4}, "RPBE against rev-vdW-DF2": {"on_each_member's_sign": {"agree": 2, "disagree": 0, "too_close_to_tell": 2}, "on_each_pair's_order": {"agree": 4, "disagree": 0, "too_close_to_tell": 2}, "mean_difference": -0.115, "mean_absolute_difference_as_percent_of_the_mean_size": 49.5, "mean_absolute_difference_in_changes_between_members_as_percent_of_their_mean_size": 39.6}}}]}